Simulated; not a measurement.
{"material": "amorphous Si₀.₆Al₀.₄N₁.₂ on Ga₂AsSb", "family": "amorphous insulators on silicon, germanium and other cubic channels", "design": {"channel": "Ga2AsSb", "host": "Si", "guest": "Al", "share": 0.4, "nitrogen": 1}, "what": "one periodic stack of amorphous Si₀.₆Al₀.₄N₁.₂ and Ga₂AsSb(001), with two interfaces", "formula": "Al36Ga48As20N116Sb20Si54", "method": "A stack is periodic, with two abrupt interfaces on Ga₂AsSb(001), and has no native oxide, interlayer, hydrogen or fixed charge. Both of the channel's faces end in Ga. The insulator has just enough extra anions to take the electrons of the faces' cut bonds. The channel is an unstrained, ordered cell of eight atoms, and not a random alloy. The insulator was melted and quenched between the faces by the learned potential PET-MAD, with every mass set to 25 u, under restraints that keep the channel whole, its back bonds free of anions, the anions apart and the film unpolarised. Then r²SCAN relaxed it for up to about eight steps at one k-point, with the channel's inner planes held, and lined up the two sides by the potentials at their atoms. The insulator's edges are medians over 6 cells of the glass alone, which PET-MAD quenched and r²SCAN relaxed. They are from PBE0 with 1/ε∞ of exact exchange, in one snapshot of PET-MAD's zero-point and 300 K vibrations. The channel's edges are HSE06's at r²SCAN's lattice, with the valence edge raised as spin–orbit coupling raises r²SCAN's. The code is our DFT code, but for the channel's lattice and spin–orbit shift and the glass's ε∞, which are VASP's.", "check_against_measurements": {"summary": "This method failed its check, against internal photoemission from one group on 12 channels and photoemission from seven groups on silicon. Between channels, a change in the insulator's conduction edge over the channel's valence edge was 0.68 eV off (root mean square), where 0.5 was allowed and predicting no change gives 0.70. A change of insulator was 0.69 eV off for electrons, against 0.64, and 0.87 for holes, against 0.92. Without silica, both were about twice as far off as predicting no change. Against internal photoemission, the conduction edges of insulators other than silica lay 0.5 eV too low on silicon, on average, and 0.5 eV too high on germanium. Barriers for holes were 0.7 eV too high on average, and Al₂O₃'s and HfO₂'s on silicon 0.9 to 2.3 eV too high. Nine of the alloy channels weren't compared, SiGe among them. The channel's gap, which the barrier for electrons subtracts, is unchecked, as are the density, the permittivity and the bonds.", "properties": {}}, "caveats": ["The potential feels no long-range field, and it sets where the ions near the interface end up, and so the interface's dipole. Melting eight pairs again in r²SCAN moved their mean barriers by up to 0.7 eV, and the standard errors leave that out.", "A stack has a gap if r²SCAN gives it over 0.3 eV at its one k-point. The others are averaged in, and the mean is unsound if they are the majority.", "By our own rule, a cell is partly crystallised if its cations' strongest Bragg peak is over half a perfect crystal's. Glassy ones have 0.15 to 0.4 of it, and some lie between.", "The hybrid's gaps of these glasses can miss those of real films by about 2 eV either way. Silica's is 9.9 eV against a measured 8.9 (Afanas'ev and Stesmans, 2000)."], "this_stack": {"electron_barrier_ev": 2.317, "hole_barrier_ev": 1.606, "r2scan_gap_at_one_k_point_ev": 1.009}, "mean_of_all_stacks": {"electron_barrier_ev": 2.107, "hole_barrier_ev": 1.814, "percent_with_a_gap": 70.0}, "partly_crystallised": false, "strongest_bragg_peak_of_the_cations": 0.125, "mean_atom_of_the_channel_faces": {"bonds_to_insulator_anions": 1.625, "bonds_to_insulator_cations": 0.125, "bonds_along_the_face": 0.0, "share_with_under_four_bonds": 0.5}, "largest_force_left_ev_angstrom": 0.127, "quench_ps": 13.8, "structure_from_learned_potential": {"lattice_angstrom": [[11.814, 0.0, 0.0], [0.0, 11.814, 0.0], [0.0, 0.0, 34.398]], "sites_fractional": [["Ga", 0.0611, 0.9954, 0.4344], ["Ga", 0.2559, 0.259, 0.4243], ["Ga", 0.9622, 0.4657, 0.4204], ["Ga", 0.2839, 0.7751, 0.4143], ["Ga", 0.4334, 0.9828, 0.4597], ["Ga", 0.797, 0.2694, 0.4466], ["Ga", 0.522, 0.4913, 0.4316], ["Ga", 0.6901, 0.729, 0.4083], ["As", 0.1194, 0.3723, 0.3862], ["Sb", 0.3867, 0.1125, 0.3915], ["As", 0.13, 0.871, 0.382], ["Sb", 0.3807, 0.6049, 0.3845], ["As", 0.6388, 0.3613, 0.3908], ["Sb", 0.8896, 0.114, 0.3983], ["As", 0.6006, 0.8914, 0.3837], ["Sb", 0.877, 0.6353, 0.3846], ["Ga", 0.0018, 0.238, 0.3451], ["Ga", 0.2472, 0.0066, 0.343], ["Ga", 0.0104, 0.7513, 0.3407], ["Ga", 0.2358, 0.4993, 0.3422], ["Ga", 0.5141, 0.2504, 0.3462], ["Ga", 0.7398, 0.9973, 0.3456], ["Ga", 0.508, 0.7474, 0.342], ["Ga", 0.7377, 0.4959, 0.345], ["As", 0.125, 0.125, 0.3005], ["Sb", 0.375, 0.375, 0.3005], ["As", 0.125, 0.625, 0.3005], ["Sb", 0.375, 0.875, 0.3005], ["As", 0.625, 0.125, 0.3005], ["Sb", 0.875, 0.375, 0.3005], ["As", 0.625, 0.625, 0.3005], ["Sb", 0.875, 0.875, 0.3005], ["Ga", 0.0087, 0.0, 0.2576], ["Ga", 0.2413, 0.25, 0.2576], ["Ga", 0.0087, 0.5, 0.2576], ["Ga", 0.2413, 0.75, 0.2576], ["Ga", 0.5087, 0.0, 0.2576], ["Ga", 0.7413, 0.25, 0.2576], ["Ga", 0.5087, 0.5, 0.2576], ["Ga", 0.7413, 0.75, 0.2576], ["As", 0.125, 0.375, 0.2146], ["Sb", 0.375, 0.125, 0.2146], ["As", 0.125, 0.875, 0.2146], ["Sb", 0.375, 0.625, 0.2146], ["As", 0.625, 0.375, 0.2146], ["Sb", 0.875, 0.125, 0.2146], ["As", 0.625, 0.875, 0.2146], ["Sb", 0.875, 0.625, 0.2146], ["Ga", 0.0087, 0.25, 0.1717], ["Ga", 0.2413, 0.0, 0.1717], ["Ga", 0.0087, 0.75, 0.1717], ["Ga", 0.2413, 0.5, 0.1717], ["Ga", 0.5087, 0.25, 0.1717], ["Ga", 0.7413, 0.0, 0.1717], ["Ga", 0.5087, 0.75, 0.1717], ["Ga", 0.7413, 0.5, 0.1717], ["As", 0.125, 0.125, 0.1288], ["Sb", 0.375, 0.375, 0.1288], ["As", 0.125, 0.625, 0.1288], ["Sb", 0.375, 0.875, 0.1288], ["As", 0.625, 0.125, 0.1288], ["Sb", 0.875, 0.375, 0.1288], ["As", 0.625, 0.625, 0.1288], ["Sb", 0.875, 0.875, 0.1288], ["Ga", 0.005, 0.0024, 0.085], ["Ga", 0.2287, 0.2595, 0.0861], ["Ga", 0.0114, 0.5025, 0.0844], ["Ga", 0.252, 0.742, 0.089], ["Ga", 0.5155, 0.997, 0.0829], ["Ga", 0.7421, 0.2461, 0.0864], ["Ga", 0.5116, 0.5, 0.0872], ["Ga", 0.7468, 0.7524, 0.0808], ["As", 0.1275, 0.3877, 0.0397], ["Sb", 0.3849, 0.1497, 0.0464], ["As", 0.1362, 0.8668, 0.0503], ["Sb", 0.4019, 0.6434, 0.0444], ["As", 0.606, 0.3545, 0.048], ["Sb", 0.8804, 0.1408, 0.0367], ["As", 0.6323, 0.8812, 0.0302], ["Sb", 0.8862, 0.6279, 0.0368], ["Ga", 0.9602, 0.3178, 0.9936], ["Ga", 0.2341, 0.0233, 0.0189], ["Ga", 0.0754, 0.7234, 0.001], ["Ga", 0.2788, 0.5115, 0.0025], ["Ga", 0.4281, 0.2882, 0.9886], ["Ga", 0.7295, 0.0416, 0.991], ["Ga", 0.5456, 0.721, 0.9866], ["Ga", 0.731, 0.4748, 0.0145], ["N", 0.4058, 0.4457, 0.8817], ["Si", 0.3853, 0.3124, 0.5008], ["Si", 0.7345, 0.4023, 0.7031], ["Si", 0.9125, 0.8969, 0.5889], ["N", 0.5909, 0.6433, 0.4375], ["N", 0.1892, 0.0833, 0.6831], ["N", 0.6432, 0.1954, 0.7883], ["Si", 0.3022, 0.4906, 0.5624], ["N", 0.6545, 0.8132, 0.625], ["Si", 0.6852, 0.4676, 0.8792], ["Si", 0.1402, 0.5736, 0.9315], ["Al", 0.3012, 0.7188, 0.8442], ["Al", 0.0322, 0.231, 0.7848], ["Al", 0.0147, 0.5255, 0.7914], ["Si", 0.1253, 0.9307, 0.9506], ["Si", 0.855, 0.3027, 0.8534], ["N", 0.598, 0.9316, 0.5562], ["N", 0.8055, 0.7898, 0.8398], ["Al", 0.1838, 0.6867, 0.6858], ["N", 0.557, 0.4202, 0.553], ["N", 0.2089, 0.6902, 0.7987], ["N", 0.464, 0.7569, 0.9393], ["Si", 0.4261, 0.8222, 0.7052], ["Al", 0.7028, 0.6833, 0.8654], ["N", 0.1405, 0.7777, 0.7265], ["N", 0.03, 0.2631, 0.9493], ["N", 0.2294, 0.5127, 0.606], ["N", 0.7127, 0.4291, 0.6104], ["Al", 0.6396, 0.0455, 0.81], ["N", 0.788, 0.2744, 0.7272], ["N", 0.0686, 0.0154, 0.9156], ["Si", 0.8788, 0.2614, 0.6845], ["Si", 0.0007, 0.9629, 0.877], ["N", 0.824, 0.6405, 0.6405], ["Si", 0.1975, 0.3681, 0.8025], ["Si", 0.0073, 0.7509, 0.7417], ["N", 0.1719, 0.6111, 0.9775], ["N", 0.7293, 0.3731, 0.8458], ["Al", 0.6486, 0.9091, 0.6647], ["Si", 0.2789, 0.562, 0.7998], ["N", 0.0101, 0.968, 0.6928], ["N", 0.7194, 0.9482, 0.7815], ["Si", 0.7483, 0.8987, 0.8692], ["N", 0.9165, 0.7579, 0.7019], ["N", 0.7157, 0.5309, 0.7229], ["N", 0.9397, 0.8526, 0.6359], ["N", 0.961, 0.5121, 0.5913], ["N", 0.9065, 0.2356, 0.5689], ["N", 0.4486, 0.4293, 0.4782], ["N", 0.4755, 0.0484, 0.8077], ["N", 0.2825, 0.2415, 0.4763], ["N", 0.2389, 0.8108, 0.5328], ["N", 0.4876, 0.222, 0.5206], ["N", 0.6737, 0.1953, 0.5671], ["N", 0.8559, 0.4162, 0.4538], ["N", 0.0427, 0.1059, 0.6189], ["Al", 0.004, 0.7573, 0.9171], ["N", 0.5697, 0.8042, 0.7054], ["N", 0.624, 0.3909, 0.9187], ["N", 0.0314, 0.8261, 0.9621], ["Si", 0.4719, 0.0496, 0.6417], ["Si", 0.3702, 0.5663, 0.693], ["N", 0.9628, 0.388, 0.8759], ["Si", 0.9482, 0.6493, 0.5594], ["Si", 0.4796, 0.5119, 0.8419], ["N", 0.8341, 0.0177, 0.5893], ["N", 0.5138, 0.2886, 0.61], ["N", 0.5037, 0.7717, 0.5069], ["Al", 0.7984, 0.4945, 0.4953], ["N", 0.1692, 0.4399, 0.9146], ["Al", 0.4235, 0.9722, 0.5596], ["Al", 0.381, 0.7364, 0.539], ["Si", 0.777, 0.0865, 0.8959], ["Si", 0.7694, 0.7207, 0.5369], ["Al", 0.6817, 0.2738, 0.6274], ["Si", 0.439, 0.0884, 0.854], ["Al", 0.1723, 0.4309, 0.7249], ["Al", 0.4718, 0.3181, 0.9028], ["Si", 0.0719, 0.9764, 0.7926], ["N", 0.4695, 0.548, 0.7289], ["N", 0.3768, 0.0815, 0.7404], ["N", 0.396, 0.9466, 0.6715], ["N", 0.3766, 0.8148, 0.8757], ["Si", 0.9376, 0.5338, 0.8785], ["N", 0.7552, 0.7408, 0.761], ["Si", 0.2528, 0.9029, 0.4943], ["Al", 0.8436, 0.4875, 0.6324], ["N", 0.7455, 0.2071, 0.4936], ["Si", 0.5093, 0.8432, 0.8996], ["N", 0.465, 0.3052, 0.7365], ["N", 0.6096, 0.0383, 0.6373], ["N", 0.5179, 0.2083, 0.8668], ["Al", 0.1014, 0.9625, 0.6492], ["N", 0.8831, 0.2488, 0.8061], ["Al", 0.6865, 0.8618, 0.7364], ["N", 0.5871, 0.5979, 0.6511], ["Si", 0.6017, 0.8853, 0.508], ["N", 0.6157, 0.3443, 0.6754], ["Al", 0.8273, 0.6312, 0.7345], ["N", 0.0803, 0.3916, 0.771], ["N", 0.1556, 0.0587, 0.9754], ["N", 0.7945, 0.5607, 0.8946], ["Si", 0.3294, 0.0752, 0.6952], ["N", 0.7111, 0.7886, 0.4976], ["Si", 0.6885, 0.6731, 0.627], ["Al", 0.5949, 0.6191, 0.7054], ["N", 0.0062, 0.208, 0.694], ["Si", 0.9412, 0.713, 0.6544], ["N", 0.6904, 0.0308, 0.8601], ["Al", 0.7467, 0.2861, 0.9348], ["Si", 0.0578, 0.0865, 0.7129], ["Si", 0.9524, 0.3803, 0.5613], ["N", 0.0454, 0.931, 0.5651], ["Si", 0.5782, 0.8028, 0.5841], ["N", 0.1434, 0.213, 0.8933], ["Si", 0.1697, 0.1385, 0.8515], ["Si", 0.4479, 0.4311, 0.7602], ["N", 0.25, 0.8704, 0.9348], ["N", 0.5994, 0.5692, 0.861], ["Al", 0.5406, 0.485, 0.954], ["N", 0.1684, 0.2349, 0.8147], ["Al", 0.9684, 0.7475, 0.8312], ["Si", 0.0951, 0.5792, 0.6072], ["N", 0.9639, 0.5927, 0.8354], ["N", 0.82, 0.3936, 0.9703], ["N", 0.172, 0.1502, 0.549], ["N", 0.8147, 0.3994, 0.5376], ["N", 0.8615, 0.615, 0.5212], ["Si", 0.5061, 0.4992, 0.5172], ["N", 0.4299, 0.8137, 0.5854], ["N", 0.3495, 0.0052, 0.5116], ["Si", 0.5493, 0.2806, 0.562], ["N", 0.3947, 0.6112, 0.8234], ["N", 0.0864, 0.3768, 0.5475], ["N", 0.8593, 0.4035, 0.6763], ["Si", 0.2589, 0.4023, 0.6428], ["Si", 0.7861, 0.2528, 0.5393], ["N", 0.2064, 0.9232, 0.7893], ["Si", 0.896, 0.1402, 0.6081], ["N", 0.1466, 0.9982, 0.4786], ["Al", 0.7914, 0.5413, 0.9485], ["N", 0.4073, 0.4424, 0.9763], ["N", 0.0563, 0.0407, 0.8386], ["N", 0.2352, 0.2799, 0.6127], ["N", 0.9728, 0.6156, 0.7533], ["Al", 0.3552, 0.9732, 0.7766], ["Si", 0.2312, 0.7988, 0.7641], ["N", 0.6644, 0.6696, 0.5729], ["N", 0.9703, 0.8468, 0.7846], ["Al", 0.2344, 0.1133, 0.5017], ["N", 0.0315, 0.8223, 0.8715], ["N", 0.4564, 0.2182, 0.943], ["Al", 0.5987, 0.2982, 0.8272], ["N", 0.6391, 0.5576, 0.5052], ["N", 0.1752, 0.3551, 0.6788], ["N", 0.2962, 0.4384, 0.7701], ["Si", 0.6048, 0.687, 0.4843], ["Al", 0.1284, 0.2185, 0.6576], ["Si", 0.3255, 0.7525, 0.9209], ["Si", 0.1473, 0.8213, 0.5723], ["N", 0.8172, 0.1994, 0.6438], ["N", 0.0682, 0.6425, 0.6508], ["N", 0.2961, 0.0713, 0.861], ["N", 0.6463, 0.8124, 0.8896], ["N", 0.8725, 0.778, 0.5649], ["Al", 0.6078, 0.1397, 0.5005], ["N", 0.3673, 0.8322, 0.75], ["N", 0.8596, 0.9641, 0.8944], ["Si", 0.8915, 0.8978, 0.6838], ["Al", 0.6885, 0.4951, 0.5626], ["N", 0.3548, 0.7179, 0.6747], ["Si", 0.8065, 0.8379, 0.7911], ["N", 0.4765, 0.9919, 0.8985], ["Al", 0.3167, 0.9568, 0.8956], ["N", 0.5821, 0.0, 0.479], ["N", 0.4146, 0.1744, 0.6681], ["N", 0.3916, 0.5801, 0.5409], ["N", 0.3307, 0.8568, 0.4552], ["N", 0.0459, 0.0889, 0.7617], ["N", 0.3129, 0.3585, 0.5445], ["Al", 0.4836, 0.1689, 0.7633], ["N", 0.3992, 0.4315, 0.6615], ["N", 0.3982, 0.066, 0.5995], ["Si", 0.0709, 0.3322, 0.9065], ["Al", 0.3776, 0.2132, 0.6135], ["Al", 0.679, 0.039, 0.5889], ["Si", 0.0881, 0.0658, 0.5739], ["N", 0.5077, 0.4124, 0.8061], ["N", 0.2497, 0.6364, 0.8993], ["Si", 0.1882, 0.292, 0.5628], ["Si", 0.1025, 0.1422, 0.9366], ["N", 0.0844, 0.6838, 0.5715], ["N", 0.2352, 0.5581, 0.7062], ["N", 0.8265, 0.2184, 0.8928], ["Al", 0.5474, 0.1172, 0.9198], ["N", 0.6499, 0.5833, 0.9734], ["N", 0.1965, 0.8621, 0.6185], ["Si", 0.7752, 0.2364, 0.7731], ["Si", 0.2681, 0.4883, 0.8814], ["N", 0.7635, 0.9355, 0.6969], ["N", 0.6975, 0.1162, 0.9412], ["Al", 0.3432, 0.8282, 0.6323], ["Al", 0.5635, 0.4503, 0.635], ["N", 0.0002, 0.6024, 0.9187], ["Si", 0.476, 0.3069, 0.687], ["N", 0.2073, 0.4777, 0.8355]]}, "structure_after_r2scan": {"lattice_angstrom": [[11.814, 0.0, 0.0], [0.0, 11.814, 0.0], [0.0, 0.0, 34.398]], "sites_fractional": [["Ga", 0.0513, 0.9929, 0.4337], ["Ga", 0.2439, 0.2611, 0.4242], ["Ga", 0.9542, 0.4678, 0.421], ["Ga", 0.2785, 0.777, 0.414], ["Ga", 0.421, 0.9845, 0.4617], ["Ga", 0.7828, 0.2725, 0.445], ["Ga", 0.513, 0.4919, 0.4324], ["Ga", 0.6829, 0.733, 0.41], ["As", 0.1117, 0.3753, 0.3856], ["Sb", 0.381, 0.1167, 0.3933], ["As", 0.1259, 0.8723, 0.3809], ["Sb", 0.3767, 0.6063, 0.3846], ["As", 0.6342, 0.3627, 0.3915], ["Sb", 0.885, 0.1175, 0.398], ["As", 0.597, 0.8935, 0.383], ["Sb", 0.8722, 0.6415, 0.3865], ["Ga", 0.0001, 0.2367, 0.3448], ["Ga", 0.2472, 0.0079, 0.3435], ["Ga", 0.0083, 0.7493, 0.3405], ["Ga", 0.2341, 0.4992, 0.3422], ["Ga", 0.512, 0.249, 0.3466], ["Ga", 0.7408, 0.998, 0.3459], ["Ga", 0.5063, 0.7462, 0.342], ["Ga", 0.7375, 0.4966, 0.3458], ["As", 0.125, 0.125, 0.3005], ["Sb", 0.375, 0.375, 0.3005], ["As", 0.125, 0.625, 0.3005], ["Sb", 0.375, 0.875, 0.3005], ["As", 0.625, 0.125, 0.3005], ["Sb", 0.875, 0.375, 0.3005], ["As", 0.625, 0.625, 0.3005], ["Sb", 0.875, 0.875, 0.3005], ["Ga", 0.0087, 0.0, 0.2576], ["Ga", 0.2413, 0.25, 0.2576], ["Ga", 0.0087, 0.5, 0.2576], ["Ga", 0.2413, 0.75, 0.2576], ["Ga", 0.5087, 0.0, 0.2576], ["Ga", 0.7413, 0.25, 0.2576], ["Ga", 0.5087, 0.5, 0.2576], ["Ga", 0.7413, 0.75, 0.2576], ["As", 0.125, 0.375, 0.2146], ["Sb", 0.375, 0.125, 0.2146], ["As", 0.125, 0.875, 0.2146], ["Sb", 0.375, 0.625, 0.2146], ["As", 0.625, 0.375, 0.2146], ["Sb", 0.875, 0.125, 0.2146], ["As", 0.625, 0.875, 0.2146], ["Sb", 0.875, 0.625, 0.2146], ["Ga", 0.0087, 0.25, 0.1717], ["Ga", 0.2413, 0.0, 0.1717], ["Ga", 0.0087, 0.75, 0.1717], ["Ga", 0.2413, 0.5, 0.1717], ["Ga", 0.5087, 0.25, 0.1717], ["Ga", 0.7413, 0.0, 0.1717], ["Ga", 0.5087, 0.75, 0.1717], ["Ga", 0.7413, 0.5, 0.1717], ["As", 0.125, 0.125, 0.1288], ["Sb", 0.375, 0.375, 0.1288], ["As", 0.125, 0.625, 0.1288], ["Sb", 0.375, 0.875, 0.1288], ["As", 0.625, 0.125, 0.1288], ["Sb", 0.875, 0.375, 0.1288], ["As", 0.625, 0.625, 0.1288], ["Sb", 0.875, 0.875, 0.1288], ["Ga", 0.0041, 0.0028, 0.0851], ["Ga", 0.2282, 0.2577, 0.0866], ["Ga", 0.0109, 0.5014, 0.0848], ["Ga", 0.2514, 0.7434, 0.089], ["Ga", 0.5145, 0.9972, 0.083], ["Ga", 0.7396, 0.2467, 0.0859], ["Ga", 0.5094, 0.5017, 0.0867], ["Ga", 0.7435, 0.7532, 0.0812], ["As", 0.1237, 0.3818, 0.0402], ["Sb", 0.3818, 0.1456, 0.0461], ["As", 0.1315, 0.8643, 0.0502], ["Sb", 0.3973, 0.6426, 0.0433], ["As", 0.6026, 0.3553, 0.0469], ["Sb", 0.8746, 0.1375, 0.0363], ["As", 0.6257, 0.8771, 0.0296], ["Sb", 0.8793, 0.624, 0.0385], ["Ga", 0.9489, 0.3137, 0.9939], ["Ga", 0.2288, 0.0209, 0.0186], ["Ga", 0.0617, 0.7188, 0.0034], ["Ga", 0.2727, 0.5066, 0.0038], ["Ga", 0.4251, 0.2883, 0.9896], ["Ga", 0.7219, 0.0371, 0.991], ["Ga", 0.539, 0.7169, 0.9849], ["Ga", 0.7247, 0.4771, 0.0124], ["N", 0.3896, 0.443, 0.8819], ["Si", 0.3681, 0.3108, 0.5008], ["Si", 0.7194, 0.4001, 0.7037], ["Si", 0.8966, 0.8943, 0.5895], ["N", 0.5815, 0.6456, 0.4374], ["N", 0.1732, 0.0803, 0.6839], ["N", 0.6285, 0.1923, 0.7886], ["Si", 0.2871, 0.4888, 0.5628], ["N", 0.6385, 0.809, 0.6257], ["Si", 0.6722, 0.463, 0.8798], ["Si", 0.124, 0.5618, 0.9364], ["Al", 0.3231, 0.7423, 0.8291], ["Al", 0.0185, 0.2288, 0.7854], ["Al", 0.9962, 0.5201, 0.7913], ["Si", 0.116, 0.9241, 0.9509], ["Si", 0.8396, 0.2974, 0.8536], ["N", 0.5811, 0.9277, 0.5574], ["N", 0.7909, 0.7857, 0.8399], ["Al", 0.1687, 0.6823, 0.686], ["N", 0.5419, 0.416, 0.5523], ["N", 0.2042, 0.6915, 0.797], ["N", 0.4504, 0.7524, 0.9385], ["Si", 0.4121, 0.8192, 0.7054], ["Al", 0.6901, 0.678, 0.8662], ["N", 0.1242, 0.7766, 0.7257], ["N", 0.0177, 0.2561, 0.9501], ["N", 0.2137, 0.5094, 0.6066], ["N", 0.6964, 0.4267, 0.6105], ["Al", 0.6245, 0.0424, 0.8102], ["N", 0.7732, 0.2728, 0.7278], ["N", 0.0527, 0.0085, 0.9171], ["Si", 0.863, 0.2582, 0.6849], ["Si", 0.9853, 0.9575, 0.8783], ["N", 0.8084, 0.6382, 0.6406], ["Si", 0.1827, 0.3669, 0.8039], ["Si", 0.9921, 0.7484, 0.7421], ["N", 0.1481, 0.5947, 0.983], ["N", 0.7142, 0.368, 0.8461], ["Al", 0.6323, 0.9053, 0.665], ["Si", 0.2646, 0.5598, 0.8018], ["N", 0.9933, 0.9654, 0.6943], ["N", 0.7032, 0.9441, 0.7819], ["Si", 0.7344, 0.8951, 0.8693], ["N", 0.8998, 0.7543, 0.7024], ["N", 0.7011, 0.529, 0.7232], ["N", 0.9257, 0.8514, 0.6368], ["N", 0.9454, 0.5096, 0.5917], ["N", 0.8874, 0.2336, 0.5694], ["N", 0.4322, 0.428, 0.4778], ["N", 0.4602, 0.0457, 0.8079], ["N", 0.2636, 0.2407, 0.4764], ["N", 0.2238, 0.8079, 0.5329], ["N", 0.4695, 0.2201, 0.5199], ["N", 0.6547, 0.1847, 0.562], ["N", 0.8444, 0.4185, 0.4531], ["N", 0.0258, 0.1025, 0.6192], ["Al", 0.9965, 0.7485, 0.9181], ["N", 0.5549, 0.799, 0.7057], ["N", 0.6113, 0.3865, 0.9191], ["N", 0.0236, 0.8185, 0.963], ["Si", 0.4566, 0.0462, 0.6421], ["Si", 0.3548, 0.5619, 0.6935], ["N", 0.9489, 0.3821, 0.876], ["Si", 0.9328, 0.646, 0.5603], ["Si", 0.4658, 0.5072, 0.8428], ["N", 0.8177, 0.0146, 0.5895], ["N", 0.5033, 0.2836, 0.6098], ["N", 0.4897, 0.7696, 0.5074], ["Al", 0.785, 0.4933, 0.4951], ["N", 0.1516, 0.4325, 0.9156], ["Al", 0.4083, 0.9696, 0.5606], ["Al", 0.3663, 0.7341, 0.5392], ["Si", 0.7613, 0.083, 0.8963], ["Si", 0.7547, 0.7181, 0.5379], ["Al", 0.6656, 0.2737, 0.6295], ["Si", 0.4246, 0.0862, 0.8544], ["Al", 0.158, 0.4273, 0.7257], ["Al", 0.4572, 0.3171, 0.9042], ["Si", 0.0563, 0.9733, 0.7932], ["N", 0.4533, 0.5452, 0.7296], ["N", 0.3616, 0.0817, 0.7407], ["N", 0.381, 0.9439, 0.6723], ["N", 0.3655, 0.8082, 0.8741], ["Si", 0.9256, 0.5276, 0.8782], ["N", 0.7403, 0.7374, 0.7613], ["Si", 0.2392, 0.9009, 0.4945], ["Al", 0.8271, 0.485, 0.6327], ["N", 0.7327, 0.2079, 0.4915], ["Si", 0.4967, 0.8397, 0.9], ["N", 0.4496, 0.3032, 0.7372], ["N", 0.5941, 0.034, 0.6376], ["N", 0.5022, 0.2056, 0.8676], ["Al", 0.0796, 0.9562, 0.6495], ["N", 0.8684, 0.2447, 0.8064], ["Al", 0.671, 0.8576, 0.7368], ["N", 0.5711, 0.5945, 0.6517], ["Si", 0.5875, 0.8831, 0.5091], ["N", 0.6, 0.3427, 0.6763], ["Al", 0.8128, 0.6293, 0.7345], ["N", 0.0652, 0.3881, 0.7721], ["N", 0.1489, 0.0529, 0.975], ["N", 0.7827, 0.556, 0.8933], ["Si", 0.3137, 0.0738, 0.6956], ["N", 0.6974, 0.7872, 0.4987], ["Si", 0.6725, 0.6695, 0.6274], ["Al", 0.5791, 0.6161, 0.706], ["N", 0.9902, 0.205, 0.6945], ["Si", 0.9255, 0.7104, 0.6548], ["N", 0.6755, 0.027, 0.8602], ["Al", 0.7349, 0.2835, 0.9354], ["Si", 0.0423, 0.0839, 0.7137], ["Si", 0.9354, 0.3773, 0.5615], ["N", 0.0291, 0.9278, 0.5656], ["Si", 0.5616, 0.7994, 0.585], ["N", 0.1279, 0.2053, 0.8938], ["Si", 0.1553, 0.1336, 0.8518], ["Si", 0.4319, 0.4286, 0.7612], ["N", 0.2382, 0.864, 0.9334], ["N", 0.5856, 0.5647, 0.8621], ["Al", 0.5376, 0.485, 0.9548], ["N", 0.1551, 0.2323, 0.8155], ["Al", 0.9538, 0.7445, 0.8319], ["Si", 0.0796, 0.5764, 0.6079], ["N", 0.9556, 0.5897, 0.8361], ["N", 0.8133, 0.3932, 0.9695], ["N", 0.1559, 0.1473, 0.5497], ["N", 0.7992, 0.3967, 0.5372], ["N", 0.8468, 0.6129, 0.522], ["Si", 0.4904, 0.4968, 0.5171], ["N", 0.4131, 0.8108, 0.5861], ["N", 0.334, 0.0037, 0.5127], ["Si", 0.533, 0.2769, 0.5612], ["N", 0.3869, 0.6074, 0.8219], ["N", 0.0697, 0.3722, 0.5486], ["N", 0.8432, 0.3999, 0.6762], ["Si", 0.2428, 0.3992, 0.6435], ["Si", 0.7711, 0.2497, 0.5377], ["N", 0.192, 0.921, 0.7892], ["Si", 0.8794, 0.1372, 0.6081], ["N", 0.1329, 0.9958, 0.4786], ["Al", 0.8044, 0.5433, 0.9472], ["N", 0.403, 0.4422, 0.9764], ["N", 0.0424, 0.0346, 0.8396], ["N", 0.2213, 0.2764, 0.6133], ["N", 0.9584, 0.6127, 0.7537], ["Al", 0.3394, 0.9746, 0.7767], ["Si", 0.2155, 0.7986, 0.7625], ["N", 0.6491, 0.6666, 0.5734], ["N", 0.9564, 0.8437, 0.7852], ["Al", 0.2186, 0.1117, 0.5023], ["N", 0.0148, 0.8168, 0.8728], ["N", 0.4424, 0.2151, 0.9439], ["Al", 0.583, 0.2933, 0.8281], ["N", 0.6242, 0.555, 0.5049], ["N", 0.1598, 0.351, 0.6795], ["N", 0.2805, 0.4364, 0.7713], ["Si", 0.592, 0.686, 0.4848], ["Al", 0.1135, 0.2145, 0.658], ["Si", 0.311, 0.7445, 0.9188], ["Si", 0.1316, 0.819, 0.5723], ["N", 0.8002, 0.1955, 0.6442], ["N", 0.0525, 0.6399, 0.6513], ["N", 0.2817, 0.0657, 0.861], ["N", 0.6329, 0.8081, 0.8896], ["N", 0.8577, 0.7747, 0.5659], ["Al", 0.597, 0.1392, 0.5032], ["N", 0.354, 0.832, 0.7508], ["N", 0.8443, 0.9608, 0.8948], ["Si", 0.8753, 0.8951, 0.6849], ["Al", 0.6725, 0.4911, 0.5624], ["N", 0.3387, 0.716, 0.6756], ["Si", 0.7903, 0.8339, 0.7915], ["N", 0.4626, 0.9878, 0.8984], ["Al", 0.3041, 0.9509, 0.895], ["N", 0.5694, 0.9994, 0.481], ["N", 0.4003, 0.1723, 0.6686], ["N", 0.3766, 0.5776, 0.541], ["N", 0.3199, 0.8571, 0.4558], ["N", 0.0319, 0.0865, 0.7627], ["N", 0.2963, 0.357, 0.5446], ["Al", 0.4695, 0.1676, 0.7638], ["N", 0.3839, 0.4283, 0.662], ["N", 0.3826, 0.064, 0.6002], ["Si", 0.0559, 0.3245, 0.907], ["Al", 0.3648, 0.2112, 0.6143], ["Al", 0.6626, 0.0362, 0.5889], ["Si", 0.0733, 0.062, 0.5745], ["N", 0.4932, 0.4075, 0.807], ["N", 0.233, 0.6246, 0.9072], ["Si", 0.1728, 0.2886, 0.5635], ["Si", 0.0896, 0.1352, 0.9372], ["N", 0.0692, 0.6809, 0.572], ["N", 0.2198, 0.554, 0.7064], ["N", 0.8125, 0.2139, 0.8931], ["Al", 0.5321, 0.1134, 0.9207], ["N", 0.6497, 0.5846, 0.9722], ["N", 0.1801, 0.8608, 0.6186], ["Si", 0.7603, 0.2335, 0.7735], ["Si", 0.252, 0.4889, 0.8835], ["N", 0.7466, 0.932, 0.6973], ["N", 0.6831, 0.1132, 0.9417], ["Al", 0.326, 0.826, 0.6329], ["Al", 0.5475, 0.4481, 0.6355], ["N", 0.9782, 0.592, 0.9227], ["Si", 0.46, 0.3054, 0.6879], ["N", 0.1939, 0.4774, 0.8369]]}, "definitions": "The barrier for holes is the channel's valence edge less the insulator's, and that for electrons is the insulator's conduction edge less the channel's. By our own rule, the glass's valence edge passes over one filled level for every 20 anions, which in oxides usually puts it 0.2 to 0.7 eV under the highest, and with nitrogen can put it further. Its conduction edge passes over up to as many empty levels that are spread over fewer than ten atoms.", "run_times": ["r²SCAN and HSE06 on the channel's crystal in our DFT code (8 atoms): 91 s on 16 vCPUs (AMD EPYC).", "melt, quench and vibrations of the glass with PET-MAD, 6 runs (132 atoms): 2,128 to 2,859 s each on 4 vCPUs (AMD EPYC).", "r²SCAN relaxation of the glass in our DFT code, 6 runs (132 atoms): 145 to 733 s each on 16 vCPUs (AMD EPYC, Intel Xeon).", "levels of the glass in our DFT code, once with HSE06 and twice with dielectric-dependent PBE0, 6 runs (132 atoms): 149 to 618 s each on 16 vCPUs (AMD EPYC, Intel Xeon).", "melt and quench of the insulator on the channel with PET-MAD, 10 runs (294 atoms): 868 to 2,334 s each on 16 vCPUs (AMD EPYC, Intel Xeon).", "r²SCAN relaxation of the stack in our DFT code, 10 runs (294 atoms): 242 to 517 s each on 16 vCPUs (Intel Xeon)."]}